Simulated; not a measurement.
{"formula": "YCuS2", "space_group": "R-3m", "property": "band gap", "method": {"name": "HSE06, without phonons or spin–orbit coupling, but for the values that name the coupling", "program": "dft", "known_error": "In our tests on 80 compounds of Cu or Ag, HSE06 missed the measured gap by 0.35 eV on average, and was usually too narrow."}, "notes": ["HSE06's band edges were sought on its k-mesh, at points where the ground state's bands lie at or near their edges, and where its own levels pointed to a narrower gap. So a place that symmetry doesn't fix is usually taken from those bands, and is only rough.", "Coordinates of k are in the reciprocal axes of the conventional cell."], "caution": "The crystal's structure or ground state is in some doubt; see the notes after the results.", "values": {"band_gap_eV": 2.96, "gap_type": "indirect", "valence_top_at": "zone-boundary point k = (0, 0, 1.5)", "conduction_bottom_at": "near k = (0.4, 0, 1.2)", "least_direct_gap_eV": 3.63, "least_direct_gap_at": "near k = (0.33, 0, 1.33)", "band_gap_with_spin_orbit_eV": 2.9}, "structure": {"cell": {"a": 4.056, "c": 21.145}, "sites": [["Y", "3a", 0, 0, 0], ["Cu", "3b", 0, 0, 0.5], ["S", "6c", 0, 0, 0.4002]], "relaxed_in": "r²SCAN+rVV10", "starting_structure": "a calculated one from the Alexandria database"}, "ground_state": {"method": "r²SCAN+rVV10", "program": "dft", "energy_above_hull_meV_per_atom": 137, "band_gap_eV": 2.04, "magnetic_order": "none"}, "notes_on_the_results": {"notes": ["The gap with spin–orbit coupling is HSE06's, less the 0.06 eV that the coupling takes from the gap in r²SCAN on this structure.", "The remaining notes are on the crystal's structure and ground state.", "The crystal lies 137 meV per atom above another structure of this formula, one built by analogy with a form of TbCuS₂, in space group P2_1/c.", "Another structure of this formula, one from the Materials Project in space group Pnma, lies 118 meV per atom below the crystal."]}, "run_times": {"this_property": ["HSE06 single point with band energies (4 atoms, 108 k-points, bands at 4 k-points): 12 s on 16 vCPUs (Intel Xeon).", "r²SCAN single point, 2 runs (4 atoms): 5 s (108 k-points) and 7 s (400 k-points) on 4 vCPUs (Intel Xeon).", "r²SCAN single point with band energies, 3 runs (4 atoms, 108 k-points): from 4 s (bands at 28 k-points) to 10 s (bands at 68 k-points) on 4 vCPUs (Intel Xeon), summing to 19 s.", "r²SCAN+SOC single point with band energies (4 atoms, 108 k-points, with a search for the band edges over many further k-points): 6 s on 16 vCPUs (Intel Xeon).", "Together these used 6.9 vCPU-minutes.", "Of these, the runs added for a study of the band edges with spin–orbit coupling (methods run: r²SCAN, r²SCAN+SOC) used 3.7 vCPU-minutes.", "A calculation may also rest on runs that weren't added for it."]}}